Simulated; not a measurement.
{"formula": "BiMnNbO5", "space_group": "P-1", "property": "refractive index and optical absorption", "method": {"name": "r²SCAN+U by independent particles, moved to HSE06's gap, without excitons, local fields, phonons or spin–orbit coupling", "program": "dft", "known_error": "We have no test on magnets, and in our tests on 54 other crystals with direct gaps over 1.2 eV, it missed the refractive index measured below the gap by 3% on average."}, "notes": ["In a magnet one shift for all transitions is crude, and those within an ion's own shell, which colour many such crystals, are missing. If p, d or f levels of Bi form a band edge, spin–orbit coupling mixes them, which can brighten a weak or forbidden transition, though not one that parity forbids, and can shrink the spread between polarisations.", "Spin–orbit coupling, which is left out, narrows the band gap by an estimated 0.26 eV, and may move the onsets by as much.", "The onsets share the error of HSE06's gap. In our tests on 44 magnetic insulators of 3d metals, HSE06 missed the measured gap, mostly an edge of absorption, by 0.7 eV on average, and was usually too wide.", "The remaining notes are on the crystal's structure and ground state.", "In our tests on oxides, the gap in r²SCAN with a U missed measured ones by 0.5 eV on average, and was about as often too wide as too narrow.", "With spin–orbit coupling a gap in r²SCAN+U is usually too narrow, so it needn't be nearer the real one than the gap without.", "r²SCAN+U can choose the wrong magnetic order, or give one to a crystal that really has none."], "caution": "The crystal's structure or ground state is in some doubt; see the notes after the results.", "structure": {"cell": {"a": 5.435, "b": 7.114, "c": 7.24, "alpha": 109.85, "beta": 107.92, "gamma": 95.36}, "sites": [["Bi", "2i", 0.0909, 0.2492, 0.0295], ["Mn", "2i", 0.3318, 0.8707, 0.7385], ["Nb", "2i", 0.3417, 0.3147, 0.6091], ["O", "2i", 0.0778, 0.2827, 0.3559], ["O", "2i", 0.2242, 0.1565, 0.7384], ["O", "2i", 0.2623, 0.0009, 0.0511], ["O", "2i", 0.3693, 0.7613, 0.4403], ["O", "2i", 0.4546, 0.5925, 0.7894]], "relaxed_in": "r²SCAN+U (U = 1.7 eV on Mn)", "starting_structure": "a calculated one from the Open Quantum Materials Database"}, "values": {"refractive_index_at_long_wavelengths": 2.08, "electronic_permittivity": 4.34, "refractive_index_at_589_nm": 2.15, "refractive_index_at_589_nm_by_polarisation": {"at 39° from c": 2.12, "at 32° from b": 2.13, "at 37° from a": 2.19}, "birefringence_at_long_wavelengths": 0.062, "birefringence_at_589_nm": 0.068, "abbe_number": 23, "onset_of_direct_absorption_at_1_per_μm_eV": 3.78, "onset_above_band_gap_eV": 0.05, "onset_of_direct_absorption_at_10_per_μm_eV": 4.27, "direct_absorption_at_589_nm_per_μm": 0, "efficiency_of_an_ideal_solar_cell_0.5_μm_thick_by_direct_absorption_percent": 0.3}, "ground_state": {"method": "r²SCAN+U", "program": "dft", "energy_above_hull_meV_per_atom": 48, "magnetic_order": "antiferromagnetic"}, "notes_on_the_results": {"notes": ["Every transition is moved up by 0.84 eV, which makes the least direct gap 3.77 eV, as in HSE06. The band gap in HSE06 is 3.74 eV, and without phonons nothing is absorbed between the two.", "The transition across r²SCAN+U's least direct gap is weak: its Kane energy 2|p|²/m is 0.05 eV, as a mean over polarisations. The first transition at that point whose mean Kane energy is 1 eV or more lies 2.04 eV higher.", "Some polarisation reaches 1 per μm at 3.77 eV, and at 3.98 eV all of them do, a spread of 0.21 eV. The first polarisation lies at 34° from c and the last at 42° from a, 85° apart.", "Up to 11 eV, the mean ε₂, smoothed by 0.1 eV, has a peak of 6.3 at 7.3 eV.", "The remaining notes are on the crystal's structure and ground state.", "The ground state's band edges weren't searched for again with spin–orbit coupling, so its gap with that may be too wide."]}, "run_times": {"this_property": ["HSE06 single point with band energies (32 atoms, 18 k-points, bands at 13 k-points, spin-polarised): 2.2 min on 16 vCPUs (AMD EPYC).", "r²SCAN+U single point with independent-particle optics (32 atoms, 105 k-points, 288 bands, k·p interpolation between the k-points, spin-polarised): 4.1 min on 16 vCPUs (AMD EPYC).", "r²SCAN+U single point with independent-particle optics (32 atoms, 105 k-points, 1 k-point for the optics, 92 empty bands, spin-polarised): 98 s on 16 vCPUs (AMD EPYC).", "Together these used 2.1 vCPU-hours."]}}